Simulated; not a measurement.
{"subject": "Diffusion of one Zn adatom on bare AlN(10-10)", "series": ["Adatoms on bare AlN(10-10), in which the adatom changes", "Zn adatoms on bare faces of compounds and semiconductors, in which the substrate changes"], "substrate": "The cell has Al₄₈N₄₈ and one adatom, in 10.56 × 9.95 Å at 118°, and is 24.4 Å high. The slab was cut from the bulk crystal, with 4 bilayers and a bare, relaxed back. The lowest 2 are held. Its lattice constants are r²SCAN+rVV10's. The clean slab was relaxed in each semilocal method, also from one random shake, which found nothing lower by over 0.02 eV.", "method": {"r²SCAN+rVV10": "Plane-wave PAW in the DFT code, with a cutoff of 510 eV (the middle of a smooth one), 2 × 2 k-points centred on Γ, Gaussian smearing of 0.01 eV extrapolated to zero, and a dipole correction. Spin is collinear, with a free moment. Each site and saddle is converged to 0.03 eV/Å on DFT's own forces, and each saddle's DFT curvature along its path is negative or nearly zero, unless a doubt says otherwise. Forces had an SCF tolerance of 1e-6 eV an atom, which is looser than the default. Each energy had the default, and the program's search for lower electronic states.", "rev-vdW-DF2": "Converged in the same way in the same cell, with a cutoff of 510 eV. Its points began at r²SCAN+rVV10's, and it had no search of its own for other sites or paths.", "PBEsol": "Converged in the same way in the same cell, with a cutoff of 510 eV. Its points began at r²SCAN+rVV10's, and it had no search of its own for other sites or paths.", "HSE06+D3(BJ)": "Single points on r²SCAN+rVV10's structures, at 510 eV, with the search for lower electronic states. D3 has its published weights, under which its coefficients can jump along a path, so the barriers are HSE06's without it. Only each route's highest saddle was repeated.", "search": "The learned potential PET-MAD-S v1.6.0, corrected to this case's 30 r²SCAN+rVV10 points, proposed the structures. From 14 unlike places it found 3 sites and traced 5 paths between sites. Exchange with the surface's atoms isn't covered. Every energy here is DFT's, but which sites a saddle joins, and the stability of each point in other directions, rest on that corrected potential. Routes that stop at a minimum beneath the surface weren't sought.", "left_out": "The energies have no zero-point or thermal part, and no spin–orbit coupling. The cell is neutral, and the surface has no defects but those named."}, "known_errors": ["Against 87 measured barriers on flat faces, mostly of metals, r²SCAN+rVV10's median error is 26% (0.08 eV), more often too high than too low, which misses our mark of 20%. Between cases that share an adatom or a substrate and differ by over 0.1 eV, it has the right order in 169 of 186 pairs, with a mean error of 47% of the mean difference. The measurements have errors too, and those of different laboratories sometimes differ severalfold. Only 9 of them aren't on metals (Ge(001), Si(001), TiO2(110), graphene), and there the median error is 31% (0.09 eV), or 26% in PBEsol.", "Against 26 measured adsorption energies of metal atoms, nearly all on metals, r²SCAN+rVV10's median error is 26% (0.53 eV; always guessing the measured median gives 15%), and it binds too strongly in 21. That misses our mark of 10%.", "A harder search from other starts, begun on another potential, was made for 19 random cases of this sort (4 slower ones, on the less symmetric faces above all, had not ended, and may do worse). It changed 1 of 18 barriers by over 0.03 eV (+0.12 eV), and 3 more had a value in only one of the searches. Rearranged structures are only met by chance, and it met one over 0.1 eV below the usual search's lowest in 4 of those cases. In one its lowest site was 0.1 eV (3%) lower.", "Thicker or wider slabs of this sort weren't tried with an adatom."], "meanings": "An adsorption energy is from the clean slab and the free atom, and is negative where the atom binds. A barrier for hopping is the highest saddle on the lowest route that was found from the adatom's lowest site to a copy of it, less that site's energy. A structure counts as rearranged, and not as a site, if an atom of the slab has left its place, or if the adatom lies over 2 Å below where it would touch the slab from above (by covalent radii).", "energies_eV": {"barrier for hopping, in the easiest direction": {"r²SCAN+rVV10": 0.46, "rev-vdW-DF2": 0.316, "PBEsol": 0.375, "HSE06": 0.442}, "barrier for hopping, in any other direction": {"r²SCAN+rVV10": 0.763, "rev-vdW-DF2": 0.586, "PBEsol": 0.785, "HSE06": 0.679}, "adsorption energy": {"r²SCAN+rVV10": -1.078, "rev-vdW-DF2": -0.751, "PBEsol": -0.967, "HSE06+D3(BJ)": -1.04}}, "agreement_between_methods": ["The barrier for hopping spans 0.144 eV among these 4 methods, or 36% of their mean size.", "The adsorption energy spans 0.327 eV among these 4 methods, or 34% of their mean size.", "They agree on the sign of each energy that more than one of them gives."], "rates_per_second": {"about": "At 25, 100, 250 and 400 °C, for crossing one copy of that saddle from the site that its barrier counts from, by transition-state theory with no tunnelling or recrossing. Every method takes r²SCAN+rVV10's prefactors, which treat the adatom alone, on a held slab, as a quantum harmonic oscillator. The prefactors haven't been checked against measurements, and an error of 0.1 eV in a barrier changes a rate 49-fold at 25 °C and 5.6-fold at 400 °C.", "hopping, in the easiest direction": {"prefactor": "6.0e12, 6.0e12, 5.9e12, 5.9e12 (from vibrations of 2.1, 4.1 and 4.6 THz at the site, and 2.2 and 3.1 THz across the saddle)", "r²SCAN+rVV10": "1.0e5, 3.7e6, 2.2e8, 2.1e9", "rev-vdW-DF2": "2.7e7, 3.2e8, 5.3e9, 2.5e10", "PBEsol": "2.8e6, 5.1e7, 1.4e9, 9.2e9", "HSE06": "2.0e5, 6.4e6, 3.3e8, 2.9e9", "fastest_over_slowest": "2.7e2, 88, 24, 12"}, "hopping, in any other direction": {"prefactor": "2.7e13, 2.6e13, 2.6e13, 2.6e13 (from vibrations of 2.1, 4.1 and 4.6 THz at the site, and 0.6 and 2.4 THz across the saddle)", "r²SCAN+rVV10": "3.4e0, 1.3e3, 1.2e6, 5.0e7", "rev-vdW-DF2": "3.3e3, 3.2e5, 5.9e7, 1.1e9", "PBEsol": "1.4e0, 6.6e2, 7.1e5, 3.4e7", "HSE06": "8.9e1, 1.8e4, 7.5e6, 2.1e8", "fastest_over_slowest": "2.3e3, 4.9e2, 83, 31"}}, "routes_in_r²SCAN+rVV10": {"barrier for hopping, in the easiest direction": "The route runs along [1-210]. On the corrected potential the route has 1 move, of 3.1 Å, and advances by (-2.7, -1.5) Å.", "barrier for hopping, in any other direction": "The route runs across [1-210]. On the corrected potential the route has 2 moves, of 2.1 and 3.0 Å, and advances by (2.3, -4.4) Å."}, "sites_and_saddles_in_r²SCAN+rVV10": {"lowest site": {"nearest_neighbours_A": "1 N at 2.07, 1 Al at 2.52, 2 Al at 2.98", "height_over_the_clean_slab's_outermost_atom_A": 1.65, "most_displaced_atom_of_the_slab": "Al, by 0.25 Å", "adatom's_Bader_charge_e": -0.03, "adatom's_Hirshfeld_moment_muB": 0.0, "highest_filled_and_lowest_empty_level_at_the_sampled_k_points_from_the_vacuum_eV": {"r²SCAN+rVV10": [-5.1, -2.69], "HSE06+D3(BJ)": [-5.28, -2.38]}, "atoms_around_the_adatom_A": "Zn 0.00 0.00 0.00; N 0.62 -1.16 -1.60; Al -0.92 1.72 -1.60; Al -1.07 -1.33 -2.44; Al 1.70 0.14 -2.44; N 0.77 1.80 -2.48; N -1.92 0.36 -2.48; Al 1.46 -2.72 -1.85; N -2.13 -2.58 -1.64; N 3.33 0.33 -1.64; Al -3.64 0.26 -1.84; Al 1.80 3.17 -1.84; N -1.76 3.30 -1.65"}, "saddle of the hop in the easiest direction": {"energy_over_the_lowest_site_eV": 0.46, "nearest_neighbours_A": "2 N at 2.66, 1 Al at 2.73, 1 N at 2.85, 2 Al at 2.95", "height_over_the_clean_slab's_outermost_atom_A": 1.72, "most_displaced_atom_of_the_slab": "Al, by 0.12 Å", "adatom's_Bader_charge_e": 0.0, "adatom's_Hirshfeld_moment_muB": 0.0, "highest_filled_and_lowest_empty_level_at_the_sampled_k_points_from_the_vacuum_eV": {"r²SCAN+rVV10": [-5.24, -2.71], "HSE06+D3(BJ)": [-5.38, -2.41]}, "adatom's_rough_share_of_the_motion_along_the_path": 0.93, "atoms_around_the_adatom_A": "Zn 0.00 0.00 0.00; N 1.99 -0.52 -1.69; N -0.68 -1.94 -1.69; Al 0.39 -0.72 -2.60; N -0.51 0.95 -2.64; Al 0.48 2.29 -1.81; Al -2.17 0.87 -1.81; Al 2.85 -2.06 -1.92; Al 0.12 -3.52 -1.92; Al 3.11 0.75 -2.46; Al -2.35 -2.17 -2.46; N 2.20 2.41 -2.52; N -3.23 -0.49 -2.52"}, "saddle of the hop in another direction": {"energy_over_the_lowest_site_eV": 0.763, "nearest_neighbours_A": "1 N at 2.24, 1 Al at 3.06", "height_over_the_clean_slab's_outermost_atom_A": 2.22, "most_displaced_atom_of_the_slab": "Al, by 0.04 Å", "adatom's_Bader_charge_e": 0.01, "adatom's_Hirshfeld_moment_muB": 0.0, "highest_filled_and_lowest_empty_level_at_the_sampled_k_points_from_the_vacuum_eV": {"r²SCAN+rVV10": [-4.98, -3.42], "HSE06+D3(BJ)": [-5.08, -3.16]}, "adatom's_rough_share_of_the_motion_along_the_path": 0.91, "atoms_around_the_adatom_A": "Zn 0.00 0.00 0.00; N 0.06 -0.11 -2.23; Al 0.90 -1.68 -2.39; Al 1.16 1.14 -3.01; Al -1.60 -0.33 -3.01; N 2.79 1.35 -2.23; N -2.67 -1.57 -2.23; Al -1.46 2.74 -2.39; N 0.25 2.81 -3.05; N -2.48 1.35 -3.05"}}, "clean_surface": {"band_edges_on_a_Γ_centred_2x2_mesh_from_the_vacuum_eV": {"r²SCAN+rVV10": [-5.83, -2.68], "HSE06+D3(BJ)": [-6.3, -2.43]}, "the_same_at_the_k_points_of_the_adatom's_runs,_which_can_miss_the_edges": {"r²SCAN+rVV10": [-5.83, -2.68], "HSE06+D3(BJ)": [-6.3, -2.43]}}, "free_atom": {"moment_muB": {"r²SCAN+rVV10": 0.0, "rev-vdW-DF2": 0.0, "PBEsol": 0.0, "HSE06+D3(BJ)": 0.0}}, "run_times": ["r²SCAN+rVV10 relaxation of a clean slab (96 atoms): 56 s on 16 vCPUs (AMD EPYC).", "search for sites and paths on the learned potential PET-MAD-S v1.6.0 (97 atoms): 176 s on 8 vCPUs (AMD EPYC).", "r²SCAN+rVV10 single points that steer the search in the DFT code, 9 runs (97 atoms): 28 to 88 s each on 16 vCPUs (AMD EPYC, Intel Xeon).", "search for sites and paths on the learned potential PET-MAD-S v1.6.0, corrected to the DFT points so far, 2 runs (97 atoms): 336 to 344 s each on 8 vCPUs (AMD EPYC).", "r²SCAN+rVV10 points that settle a minimum, and its search for lower states, in the DFT code (97 atoms): 160 s on 16 vCPUs (AMD EPYC).", "r²SCAN+rVV10 points that settle a saddle, and its search for lower states, in the DFT code, 2 runs (97 atoms): 410 to 777 s each on 16 vCPUs (Intel Xeon).", "r²SCAN+rVV10 single point of a clean slab, with the search for lower states, in the DFT code (96 atoms): 42 s on 16 vCPUs (AMD EPYC).", "r²SCAN+rVV10 states of a free atom in the DFT code (1 atoms): 29 s on 8 vCPUs (AMD EPYC).", "r²SCAN+rVV10 single point of a clean slab, for its band edges, in the DFT code (96 atoms): 10 s on one H200.", "r²SCAN+rVV10 single points for the adatom's vibrations in the DFT code, 3 runs (97 atoms): 64 to 86 s each on 16 vCPUs (AMD EPYC, Intel Xeon, Intel Xeon 6975P-C).", "rev-vdW-DF2 relaxation of a clean slab, 2 runs (96 atoms): 24 to 69 s each on 16 vCPUs (AMD EPYC).", "rev-vdW-DF2 single point of a clean slab, with the search for lower states, in the DFT code (96 atoms): 47 s on 16 vCPUs (AMD EPYC).", "rev-vdW-DF2 states of a free atom in the DFT code (1 atoms): 20 s on 8 vCPUs (AMD EPYC).", "rev-vdW-DF2 points that settle a minimum, and its search for lower states, in the DFT code (97 atoms): 92 s on 16 vCPUs (AMD EPYC).", "rev-vdW-DF2 points that settle a saddle, and its search for lower states, in the DFT code, 2 runs (97 atoms): 233 to 249 s each on 16 vCPUs (Intel Xeon).", "PBEsol relaxation of a clean slab, 2 runs (96 atoms): 17 to 50 s each on 16 vCPUs (AMD EPYC).", "PBEsol single point of a clean slab, with the search for lower states, in the DFT code (96 atoms): 44 s on 16 vCPUs (AMD EPYC).", "PBEsol states of a free atom in the DFT code (1 atoms): 13 s on 8 vCPUs (AMD EPYC).", "PBEsol points that settle a minimum, and its search for lower states, in the DFT code (97 atoms): 155 s on 16 vCPUs (Intel Xeon).", "PBEsol points that settle a saddle, and its search for lower states, in the DFT code, 2 runs (97 atoms): 97 to 107 s each on 16 vCPUs (AMD EPYC, Intel Xeon).", "HSE06+D3(BJ) single point of a clean slab, with the search for lower states, in the DFT code (96 atoms): 28 s on one H100.", "HSE06+D3(BJ) states of a free atom in the DFT code (1 atoms): 50 s on 8 vCPUs (AMD EPYC).", "HSE06+D3(BJ) single point of a clean slab, for its band edges, in the DFT code (96 atoms): 8 s on one H100.", "HSE06+D3(BJ) single points, with the search for lower states, in the DFT code (97 atoms): 45 s on one H100."]}